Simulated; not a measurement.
{"step": "CCCCC* → CCC* + C2*", "face": "Ru(0001)", "about": "Part of a survey of atoms and small clusters of C, B, Si and P, some with N or O, which a precursor or co-reactant might leave in the thermal atomic layer deposition of Ru on itself. The slab was cut from the crystal at rev-vdW-DF2's lattice (a = 2.711, c = 4.276 Å), and is 6.4 Å thick, with its lowest 50% of atoms held. In rev-vdW-DF2's tests of this slab with Cl, CO and an adatom, a finer k-mesh than the energies' moved an energy of adsorption by up to 0.01 eV (0.5%), a wider cell (where the site was the same) by 0.01 eV (0.6%), and more held layers by 0.07 eV (3.3%), where the percentages are of those energies' mean size.", "method": "Plane-wave PAW DFT in our DFT code. rev-vdW-DF2 made the structures and vibrations, from starts that learned potentials proposed, and r²SCAN+rVV10, optB88-vdW and RPBE are single points on those structures. optB88-vdW is close kin to rev-vdW-DF2, so their agreement shows little, and RPBE has no dispersion, so it binds large fragments too weakly. A star marks what is adsorbed. Each fragment is alone in its cell on a clean face, where a film that grows is crowded and rough. Energies are electronic, with no zero-point energy unless they say so. The slab is Ru64, with its lowest 32 atoms held, in a cell of 1.02 nm² by 22.5 Å, with a dipole correction. Its k-mesh is 2×2 shifted for structures and 3×3 shifted for energies, which are extrapolated from a Gaussian smearing of 0.2 eV. Each energy had a search for lower electronic states. rev-vdW-DF2's also tested for a magnet, and the other methods have spin only where it found one. Wavenumbers are with the slab held still, so by the reduced mass the stretch of a bond to one of its atoms is too low, by up to about half where that atom is much the lighter. Reactants and products are each at their lowest found, and apart, from runs that aren't among those timed here. Atoms count as bonded within 1.22 times the sum of their covalent radii plus 0.1 Å, and hollows of different stacking aren't told apart.", "search": "The learned potential PET-MAD began 18 scans and 40 guesses with the bonds half made, and refined the lowest, which it also tried at 24 other places. Another learned potential climbed from 32 copies of the lowest tops. DFT tried 2 of the lowest paths, and a lower one may exist. Moves between sites and conformers are taken to be faster than the step. One calculator jumped between all these structures, which is the likely cause of any warning on its trajectory's energy.", "known_errors": ["Against 15 barriers of small molecules on Ru, Rh, Ir and NiAl, derived from measurements (three are those of functionals that match molecular beams, one of them RPBE), the mean absolute error was 0.41 eV (46% of the mean size) in rev-vdW-DF2, 0.50 (55%) in r²SCAN+rVV10, 0.35 (39%) in optB88-vdW and 0.16 (18%) in RPBE. On average rev-vdW-DF2 put the 7 from the gas 0.56 eV (77%) too low, the 5 splittings on the surface 0.29 eV (31%) too low and the 3 recombinations 0.28 eV (22%) too high. In rev-vdW-DF2, 29 differences between them of over 0.2 eV (0.87 on average) were 58% off, and 86% had the right sign. So rev-vdW-DF2 missed our pass mark (0.2 eV and 25%, with differences under 50% off and 85% right in sign). RPBE met it. Trends between faces are barely tested. No measured case had a halogen, a precursor or a large ligand, or was on Mo or a silicide.", "No measured case had B, Si, P, a bare cluster or a C–C scission, and the error in an energy of formation grows with each atom.", "A random 162 steps were searched again on PET-MAD alone, about three times as hard and from another seed. In rev-vdW-DF2 its top was over 0.1 eV lower (about 14% of a typical barrier) in 24, and that much higher in 11. Only 10 of the lower ones were converged saddles that lead to the products, and those were at most 0.5 eV lower.", "As a test of the program alone, VASP made r²SCAN+rVV10 single points on the same structures for 1099 steps of smaller fragments without spin. Its barriers differed from our DFT code's by a mean 0.004 eV (0.6% of their mean size), and by at most 0.03."], "outcome": "The top is a saddle that was converged on DFT's forces, with a negative curvature along its mode. DFT relaxations from its two sides gave the structures before and after it. Those could stop at 0.05 eV/Å, so either may be a shelf and no true minimum.", "top_above_the_reactants_eV": {"rev-vdW-DF2": 1.2, "r²SCAN+rVV10": 1.2, "optB88-vdW": 1.24, "RPBE": 1.2, "range": "0.04 eV, 3% of their mean size (0.04 eV without RPBE)"}, "reaction_energy_eV": {"rev-vdW-DF2": -0.16, "r²SCAN+rVV10": -0.3, "optB88-vdW": -0.14, "RPBE": -0.16, "range": "0.16 eV, 84% of their mean size (0.16 eV without RPBE)", "signs": "agree"}, "rates": {"about": "By transition-state theory, at kT/h over the highest in free energy of the top and the two sides, with no tunnelling, diffusion or count of equivalent paths. Where two fragments meet, a constant is per site, and is to be multiplied by both coverages. The adsorbate's atoms vibrate harmonically on a rigid slab, with imaginary modes and those under 50 cm⁻¹ raised to that, which understates the entropy of what is loosely bound.", "°C": [200, 300, 400], "forward": {"rev-vdW-DF2_zero_point_change_to_the_top_eV": -0.04, "rev-vdW-DF2_prefactor_over_the_top_at_300_°C_per_s": "3.7e+12", "log10_rate_constant_per_s": {"rev-vdW-DF2": [0.2, 2.4, 3.9], "r²SCAN+rVV10": [0.2, 2.4, 3.9], "optB88-vdW": [-0.2, 2.1, 3.6], "RPBE": [0.2, 2.4, 3.9], "range": [0.4, 0.3, 0.3], "range_without_RPBE": [0.4, 0.3, 0.3]}}, "backward": {"rev-vdW-DF2_zero_point_change_to_the_top_eV": -0.03, "rev-vdW-DF2_prefactor_over_the_top_at_300_°C_per_s": "1.0e+13", "log10_rate_constant_per_s": {"rev-vdW-DF2": [-1.2, 1.3, 3.1], "r²SCAN+rVV10": [-2.7, 0.1, 2.0], "optB88-vdW": [-1.4, 1.2, 3.0], "RPBE": [-1.3, 1.3, 3.0], "range": [1.5, 1.2, 1.1], "range_without_RPBE": [1.5, 1.2, 1.1]}}}, "in_rev-vdW-DF2": {"apart": {"CCCCC*": "C to 3 Ru (×3); C to 1 Ru (×2)", "C2*": "C to 3 Ru (×2)", "CCC*": "C to 3 Ru (×2); C to 1 Ru"}, "along_the_path": {"before": {"eV_against_the_top_on_the_structures_mesh": -0.85, "parting_C3–C4_Å": 1.41, "bonded": "C to 3 Ru (×4); C to 1 Ru"}, "top": {"eV_against_the_top_on_the_structures_mesh": 0.0, "parting_C3–C4_Å": 2.01, "bonded": "C to 3 Ru (×4); C to 1 Ru"}, "after": {"eV_against_the_top_on_the_structures_mesh": -0.06, "parting_C3–C4_Å": 2.33, "bonded": "C to 3 Ru (×4); C to 1 Ru"}}, "at_the_top": {"bonds_to_the_slab_Å": {"C1–Ru(s)": [2.03, 2.08, 2.17], "C2–Ru(s)": [2.15], "C3–Ru(s)": [2.04, 2.08, 2.1], "C4–Ru(s)": [2.08, 2.16, 2.27], "C5–Ru(s)": [2.02, 2.14, 2.14]}, "own_bonds_Å": {"C1–C2": 1.36, "C2–C3": 1.37, "C4–C5": 1.37}, "bader_charge_e": -1.74, "bader_charges_e": {"C1": -0.38, "C2": -0.23, "C3": -0.33, "C4": -0.36, "C5": -0.45}, "work_function_eV": {"clean": 5.3, "with_it": 5.4}, "d_band_centre_of_the_bonded_atoms_when_clean_eV": -1.46, "largest_move_of_a_slab_atom_Å": 0.32, "wavenumbers_cm-1": "215i 209 292 313 336 378 389 424 455 461 484 490 1083 1249 1429", "structure_Å": "C1 0.00 0.00 1.37; C2 0.53 -1.17 1.84; C3 1.34 -2.19 1.42; C4 1.30 -4.20 1.55; C5 0.06 -4.77 1.39; Ru(s) -1.39 -0.83 0.07; Ru(s) 1.46 -0.74 -0.06; Ru(s) 0.04 1.58 0.10; Ru(s) 0.00 -3.09 0.06; Ru(s) 2.75 -3.17 0.32; Ru(s) 1.48 -5.59 0.02; Ru(s) -1.32 -5.50 0.12"}}, "run_times": ["a search for a fragment's poses with the learned potential PET-MAD (69 atoms): 545 s on 16 vCPUs (Intel Xeon).", "a search for a step's saddles with the learned potential PET-MAD (69 atoms): 713 s on 16 vCPUs (AMD EPYC).", "rev-vdW-DF2 search for a saddle and its ends in our DFT code, with the learned potential PET-MAD choosing the steps (69 atoms): 503 s on 16 vCPUs (AMD EPYC).", "rev-vdW-DF2 relaxation of a slab in our DFT code (64 atoms): 29 s on 16 vCPUs (AMD EPYC).", "rev-vdW-DF2 single point on a slab in our DFT code, with a search for lower electronic states, 3 runs (64 to 69 atoms): 16 to 311 s each on 16 vCPUs (AMD EPYC).", "r²SCAN+rVV10 single point on a slab in our DFT code, with a search for lower electronic states, 2 runs (64 to 69 atoms): 130 to 227 s each on 16 vCPUs (AMD EPYC, Intel Xeon).", "optB88-vdW single point on a slab in our DFT code, with a search for lower electronic states, 2 runs (64 to 69 atoms): 32 to 192 s each on 16 vCPUs (AMD EPYC, Intel Xeon).", "RPBE single point on a slab in our DFT code, with a search for lower electronic states, 2 runs (64 to 69 atoms): 24 to 48 s each on 16 vCPUs (AMD EPYC).", "searches for saddles and their ends with a learned potential, and not DFT (69 atoms): 12 s on one shared H100.", "rev-vdW-DF2 force constants of an adsorbate by finite differences in our DFT code (69 atoms): 417 s on 16 vCPUs (AMD EPYC)."]}